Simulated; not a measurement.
{"formula": "In6MoO12", "space_group": "R-3", "property": "point defect", "of": {"defect": "interstitial In"}, "method": {"name": "HSE06 supercell at one k-point, with the atoms held where r²SCAN left them after a search in PBEsol, and corrected for its size", "program": "VASP 6.6.1, with our DFT code for the band gap and the permittivities, and pydefect 0.10.1 for the correction"}, "notes": ["Charges from +3 to +1 were calculated, in a supercell of 76 atoms whose images lie 9.5 Å apart. There, at one mean-value k-point, away from Γ, VASP relaxed seven defect structures with PBEsol, and then, with r²SCAN, the best at each charge that the defect held. A relaxation stops, often at its first step in the second functional, once it is predicted to gain under 4 meV more in the first or 8 meV in the second, and that gain is counted. One that runs out of steps may have up to 50 meV left. The size correction (after Kumagai and Oba) uses a static permittivity of 21 to 99 by axis.", "Each charge's spin was chosen at a k-point that splits degenerate levels, and in PBEsol unless another came close there, so a higher one may be the true one. Only its likeliest places were calculated, so a lower one may have been missed. Only the nearest neighbours are listed, so longer bonds may be left out.", "In such a compound of Mo, HSE06's gap may be too wide as well as too narrow, and the levels' depths err with it.", "The remaining notes are on the crystal's structure and ground state.", "The gap in r²SCAN is typically 20 to 30% too narrow, by our tests."], "caution": "Some of these results are doubtful; see the notes after them.", "structure": {"cell": {"a": 9.508, "c": 8.951}, "sites": [["In", "18f", 0.0336, 0.2497, 0.6445], ["Mo", "3a", 0, 0, 0], ["O", "18f", 0.0172, 0.1768, 0.8814], ["O", "18f", 0.0195, 0.2187, 0.3946]], "relaxed_in": "r²SCAN", "starting_structure": "a calculated one from the Alexandria database"}, "values": {"host_band_gap_eV": 3.67, "stable_charges": null, "transition_levels": [{"charges": "+3/+2", "above_valence_band_eV": 2.72, "below_conduction_band_eV": 0.95}, {"charges": "+2/+1", "above_valence_band_eV": null, "below_conduction_band_eV": null}, {"charges": "+1/0", "above_valence_band_eV": null, "below_conduction_band_eV": null}]}, "ground_state": {"method": "r²SCAN", "program": "our DFT code", "energy_above_hull_meV_per_atom": 32, "magnetic_order": "none"}, "notes_on_the_results": {"notes": ["VASP then ran HSE06 on two of the defect's structures and on the perfect cell, with the atoms held. Those are the states that were stable in r²SCAN or might become so, and the hybrid hasn't tested any other charge. The valence-band top is the perfect cell's highest level, moved by r²SCAN's step from its k-point to the true top, and the gap of 3.7 eV is HSE06's by our DFT code.", "As the Fermi level rises through the gap, the defect's charge seems to go from +3 to +2, then +1, then 0. (+3/+2) lies 2.72 eV above the valence-band top and 0.95 eV below the conduction-band bottom. (+2/+1) isn't settled: at a charge of +1, a further electron may well be held like the one before it, but this method can't show by how much. (+1/0) isn't settled: at a charge of +1, a further electron may well be held like the one before it, but this method can't show by how much. It isn't known whether the defect can turn negative.", "Counting from the valence-band top, the study from r²SCAN's energies, in the same gap, has (+3/+2) at 2.68 eV; (+2/+1) not settled; (+1/0) not settled. That study's energy at a charge of +2 isn't plain r²SCAN's, whose self-interaction tends to spread a carrier. The trapped electron's energy is taken from its orbital, as calculated in the same structure without that carrier. Not all of that study's levels are settled.", "At a charge of +3, it has 6 O at 2.15 Å. At a charge of +2, with one unpaired electron and 82% of the atoms' spin on one Mo, it has 6 O at 2.12 to 2.19 Å.", "With self-interaction taken out, the study in r²SCAN traps an electron 0.99 eV from the conduction-band bottom, at a charge of +2. Methods can differ by half an eV or more on such a carrier, even on one structure."], "on_the_method": {"known_error": "This sort of defect wasn't checked systematically, but donors' levels deeper than 0.1 eV were 0.3 eV from measured ones on average, and anion vacancies' 0.5 eV."}}, "run_times": {"this_property": ["Our DFT code, r²SCAN single point (19 atoms, 54 k-points): 9 s on 4 vCPUs (Intel Xeon 6975P-C).", "Our DFT code, HSE06 single point with band energies (19 atoms, 54 k-points, bands at 3 k-points): 57 s on 16 vCPUs (AMD EPYC).", "Our DFT code, r²SCAN single point with band energies (19 atoms, 100 k-points, bands at 4 k-points): 5 s on 16 vCPUs (Intel Xeon).", "Our DFT code, r²SCAN DFPT Γ-point phonons, permittivity and Born charges with their ground state (19 atoms, 81 k-points, further k-points of its own for the field's response): 62 s on 16 vCPUs (AMD EPYC).", "Our DFT code, r²SCAN DFPT Γ-point phonons with their ground state (19 atoms, 275 k-points): 84 s on 16 vCPUs (AMD EPYC).", "pydefect, finite-size charge corrections, 19 runs: 2 to 6 s each on 4 vCPUs, summing to 55 s.", "Its runs, timed or not, include those on the perfect crystal, and the semilocal search for the defect's structures."]}}